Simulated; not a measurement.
{"formula": "NaLi2Bi", "space_group": "Fm-3m", "property": "refractive index and optical absorption", "method": {"name": "r²SCAN by independent particles, moved to HSE06's gap, without excitons, local fields, phonons or spin–orbit coupling", "program": "dft", "known_error": "In our test on PbTe, whose gap spin–orbit coupling nearly closes, this method falsely made it a solar cell of 28% efficiency."}, "notes": ["The onsets share the error of HSE06's gap. In our tests on 56 compounds of Tl, Pb or Bi, HSE06 without spin–orbit coupling missed the measured gap by 0.5 eV on average, and was usually too wide.", "The remaining notes are on the crystal's structure and ground state.", "The ground state's two gaps alone don't show whether spin–orbit coupling has inverted the bands.", "Without spin–orbit coupling, the gap in r²SCAN of a compound of Pb, Bi or Po can be far wider than the real one, as it is in PbTe and Bi₂Te₃.", "With spin–orbit coupling a gap in r²SCAN is usually too narrow, unless the bands are inverted, so it needn't be nearer the real one than the gap without."], "caution": "Some of these results are doubtful; see the notes after them.", "values": {"refractive_index_at_long_wavelengths": 3.18, "electronic_permittivity": 10.1, "refractive_index_at_589_nm": 3.84, "abbe_number": null, "onset_of_direct_absorption_at_1_per_μm_eV": 1.13, "onset_above_band_gap_eV": 0.3, "onset_of_direct_absorption_at_10_per_μm_eV": 2.14, "direct_absorption_at_589_nm_per_μm": 9.5, "efficiency_of_an_ideal_solar_cell_0.5_μm_thick_by_direct_absorption_percent": 20.9}, "structure": {"cell": {"a": 6.958}, "sites": [["Na", "4a", 0, 0, 0], ["Li", "8c", 0.25, 0.25, 0.25], ["Bi", "4b", 0.5, 0.5, 0.5]], "relaxed_in": "r²SCAN", "starting_structure": "a calculated one from the Materials Project"}, "ground_state": {"method": "r²SCAN", "program": "dft", "energy_above_hull_meV_per_atom": 0, "magnetic_order": "none"}, "notes_on_the_results": {"notes": ["Spin–orbit coupling takes much of HSE06's gap, so this spectrum, which lacks it, may be far from the real one.", "Every transition is moved down by 0.06 eV, which makes the least direct gap 1.06 eV, as in HSE06. The band gap in HSE06 is 0.84 eV, and without phonons nothing is absorbed between the two.", "The transition across r²SCAN's least direct gap, at Γ, is allowed: its Kane energy 2|p|²/m is 12.90 eV, as a mean over polarisations. That is summed over the 3 transitions within about 0.03 eV of the lowest.", "Up to 8 eV, the mean ε₂, smoothed by 0.1 eV, has a peak of 32 at 3.4 eV.", "Light of 589 nm lies above the direct gap, so the index there is the real part of a complex one, which we haven't tested and which can change fast with the wavelength. The index rises by 0.4436 from 656 to 486 nm, for an Abbe number of 6.4, which doesn't count, since the crystal absorbs at or near those wavelengths.", "Sunlight (AM1.5G) offers 52.6 mA/cm² above the band gap of 0.84 eV, of which a film 500 nm thick on a mirror, with no reflection at its front, absorbs 41.7 by direct transitions. With only the radiative loss of a perfect absorber with that gap, a film's efficiency would be 20.9%.", "Spin–orbit coupling, which is left out, narrows the least direct gap by 0.62 eV, and may move the onsets by as much. The absorption at 589 nm could then be much stronger. A solar cell's efficiency could be far from this one.", "Spin–orbit coupling may invert these bands, which would make this spectrum's edge false."]}, "run_times": {"this_property": ["HSE06 single point with band energies (4 atoms, 6×6×6 k-mesh, bands at 1 k-point): 7 s on 16 vCPUs (Intel Xeon).", "r²SCAN single point with independent-particle optics (4 atoms, 7×7×7 k-mesh, 32 bands, k·p interpolation between the k-points): 10 s on 4 vCPUs (Intel Xeon).", "r²SCAN single point with independent-particle optics (4 atoms, 7×7×7 k-mesh, 1 k-point for the optics, 7 empty bands): 6 s on 4 vCPUs (Intel Xeon).", "Together these used 2.9 vCPU-minutes."]}}